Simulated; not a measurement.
{"formula": "C14H12CuN2O8S2", "space_group": "P-1", "property": "band gap", "method": {"name": "HSE06, without phonons or spin–orbit coupling", "program": "dft", "known_error": "In our tests on nine magnetic oxides of copper, HSE06's gap was always wider than the measured one, by 1.4 eV on average."}, "notes": ["The least direct gap is taken within one spin.", "Excitations within a partly filled d shell can absorb light far below this gap.", "Coordinates of k are in the reciprocal axes of the conventional cell.", "The remaining notes are on the crystal's structure and ground state.", "r²SCAN binds monovalent Cu in oxides too weakly against divalent Cu and the metal, by about 0.1 eV for each Cu atom in our test against measurement. So it makes Cu₂O unstable against CuO and Cu, though the real one is stable.", "r²SCAN+rVV10 can choose the wrong magnetic order, or give one to a crystal that really has none."], "caution": "The crystal's structure or ground state is in some doubt; see the notes after the results.", "structure": {"cell": {"a": 4.892, "b": 7.911, "c": 10.329, "alpha": 96.57, "beta": 103.49, "gamma": 99.66}, "sites": [["N", "2i", 0.1969, 0.1186, 0.8709], ["H", "2i", 0.0025, 0.6845, 0.9819], ["H", "2i", 0.0905, 0.6374, 0.4789], ["H", "2i", 0.1978, 0.3693, 0.3675], ["H", "2i", 0.2719, 0.7747, 0.9286], ["H", "2i", 0.2744, 0.9246, 0.4272], ["H", "2i", 0.5054, 0.3882, 0.2093], ["Cu", "1a", 0, 0, 0], ["C", "2i", 0.2235, 0.6455, 0.4086], ["C", "2i", 0.2572, 0.2923, 0.8644], ["C", "2i", 0.2858, 0.4955, 0.3469], ["C", "2i", 0.3293, 0.809, 0.3817], ["C", "2i", 0.4371, 0.3334, 0.7705], ["C", "2i", 0.4576, 0.5046, 0.257], ["C", "2i", 0.4983, 0.8141, 0.2915], ["O", "2i", 0.0773, 0.7779, 0.9326], ["O", "2i", 0.0988, 0.9019, 0.6531], ["O", "2i", 0.1759, 0.4054, 0.9305], ["O", "2i", 0.4718, 0.0879, 0.1658], ["S", "2i", 0.325, 0.0061, 0.7624]], "relaxed_in": "r²SCAN+rVV10", "starting_structure": "a measured one from the Crystallography Open Database"}, "values": {"band_gap_eV": 3.8, "gap_type": "indirect, but nearly direct", "valence_top_at": "zone-boundary point k = (0.5, 0, 0)", "conduction_bottom_at": "Γ", "least_direct_gap_eV": 3.81, "least_direct_gap_at": "zone-boundary point k = (0.5, 0, 0)", "sizes_of_the_largest_moments_within_atomic_spheres_μB": {"Cu": 0.77}}, "ground_state": {"method": "r²SCAN+rVV10", "program": "dft", "energy_above_hull_meV_per_atom": 260, "band_gap_eV": 1.95, "magnetic_order": "ferromagnetic", "kind_of_order_is_decided_in_this_method": false}, "notes_on_the_results": {"notes": ["Both edges belong to the minority spin.", "The remaining notes are on the crystal's structure and ground state.", "The magnetic order is undecided, since the lowest states are too close to rank with confidence."]}, "run_times": {"this_property": ["HSE06 single point with band energies (39 atoms, 24 k-points, bands at 5 k-points, spin-polarised): 93 s on 16 vCPUs (AMD EPYC)."]}}